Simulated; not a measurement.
{"formula": "IrPt2Zn8", "space_group": "Immm", "property": "orbital make-up of the electronic states", "method": {"name": "r²SCAN, with Löwdin's projections of the states", "program": "our DFT code", "known_error": "In our tests on 61 crystals, our DFT code and VASP agreed within 0.05 eV on a centre and 1 point on a share nine times in ten, but another choice of orbitals often changes a share by 10 to 60% of itself, and typically moves a centre by 0.1 eV, or by 0.3 for an early metal's d and 0.7 for a metal's p."}, "notes": ["Our DFT code projects the states on free atoms' orbitals, made orthogonal by Löwdin's method, and our own script averages over energy, so counts and shares are approximate.", "A shell's centre is the mean energy of the middle 80% of its filled states, over all its element's atoms, and its marks are the means around their 10% and 90% points. Its count includes its share of the bonds, so a formally empty shell has one too.", "In our tests against measurement (in arXiv:1505.05245 and arXiv:2007.11150), r²SCAN put the d states of Zn and Cd 1.6 to 3.2 eV too high.", "Energies are from the Fermi level, and states are counted down to −12 eV, or −17 for Zn 3d. A shell may have gaps between its marks, so its centre is a mean and needn't be a level. Weight in a distant band can pull a mark far out, and the centre too.", "Densities of states are of both spins, and are converged to about 5%, except beside narrow peaks and in dips. Those at the Fermi level are averaged over about 0.1 eV, so beside a steep edge they take in its tail.", "These states are calculated without spin–orbit coupling, which would split Ir 5d and Pt 5d."], "caution": "Some of these results are doubtful; see the notes after them.", "values": {"filled_shells": {"Ir 5d": {"electrons_per_atom": 8.6, "centre_eV": -2.76, "lower_mark_eV": -5.7, "upper_mark_eV": -1.2}, "Pt 5d": {"electrons_per_atom": 9.4, "centre_eV": -3.66, "lower_mark_eV": -6.3, "upper_mark_eV": -2.2}, "Zn 3d": {"electrons_per_atom": 10.0, "centre_eV": -7.59, "lower_mark_eV": -8.2, "upper_mark_eV": -6.8}}, "states_at_the_fermi_level_per_eV_per_atom": 0.3, "mean_states_per_eV_per_atom_in_ranges_from_the_fermi_level": {"−1.5 to 0 eV": 0.31, "−0.3 to 0 eV": 0.31, "0 to 0.3 eV": 0.26, "0 to 1.5 eV": 0.25}, "shares_at_the_fermi_level_percent": {"Ir 5d": 16, "Pt 5d": 11, "Zn 3d": 2, "the rest": 71}, "states_at_the_fermi_level_per_eV_per_atom_of_its_element": {"Ir 5d": 0.52, "Pt 5d": 0.19, "Zn 3d": 0.008}}, "structure": {"cell": {"a": 4.107, "b": 6.792, "c": 11.371}, "sites": [["Ir", "2a", 0, 0, 0], ["Pt", "4i", 0, 0, 0.297], ["Zn", "4h", 0, 0.1983, 0.5], ["Zn", "4j", 0.5, 0, 0.1483], ["Zn", "8l", 0, 0.2905, 0.1447]], "relaxed_in": "r²SCAN", "starting_structure": "a calculated one from the Alexandria database"}, "ground_state": {"method": "r²SCAN", "program": "our DFT code", "energy_above_hull_meV_per_atom": 16, "magnetic_order": "none"}, "notes_on_the_results": {"notes": ["Within 1.5 eV of the Fermi level the density of states, per eV and atom and averaged over about 0.1 eV, is highest (0.38) at the lower end of that range. Within 1.5 eV of the Fermi level it is lowest (0.22) at +0.85 eV.", "The rest of the states lies in shells that aren't named, such as most elements' outer s, or in no orbital, as between the atoms. At the Fermi level it is so large that the named shells are a poor description. Most metals' empty p shells aren't projected on, so their neighbours' counts and shares take in part of that weight."]}, "run_times": {"this_property": ["Our DFT code, r²SCAN single point with density of states (11 atoms, 9×9×9 k-mesh, 17×17×17 k-mesh for the density of states): 96 s on 16 vCPUs (Intel Xeon)."]}}